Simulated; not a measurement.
{"formula": "SrZr(PO4)2", "space_group": "P-3m1", "property": "spin–orbit splittings at the band edges", "method": {"name": "r²SCAN with spin–orbit coupling", "program": "dft", "known_error": "In our tests on 11 semiconductors with no atom heavier than tellurium, r²SCAN's split-off energies were typically 5% under the measured ones (in Carrier and Wei, arXiv:cond-mat/0403409), while its gaps are usually too narrow, and its spin splittings have had only one test against measurement (Sakano et al., arXiv:1205.3005)."}, "notes": ["The bands, and so the gap, were made self-consistent with spin–orbit coupling, with no atom moved.", "The crystal has an inversion, which with time reversal keeps every level twofold, so no band's spins are split.", "The remaining notes are on the crystal's structure and ground state.", "The gap in r²SCAN is typically 20 to 30% too narrow, by our tests."], "values": {"r²SCAN_gap_without_the_coupling_eV": 4.3, "r²SCAN_gap_with_the_coupling_eV": 4.3, "valence_top_at": "K", "conduction_bottom_at": "Γ", "valence_spin_splitting_meV": 0, "valence_spin_splitting_coefficient_α_eV_Å": 0, "conduction_spin_splitting_meV": 0, "conduction_spin_splitting_coefficient_α_eV_Å": 0}, "structure": {"cell": {"a": 5.246, "c": 7.074}, "sites": [["Sr", "1a", 0, 0, 0], ["Zr", "1b", 0, 0, 0.5], ["P", "2d", "1/3", "2/3", 0.2337], ["O", "2d", "1/3", "2/3", 0.0218], ["O", "6i", 0.1748, 0.8252, 0.3134]], "relaxed_in": "r²SCAN", "starting_structure": "a calculated one from the Alexandria database"}, "ground_state": {"method": "r²SCAN", "program": "dft", "energy_above_hull_meV_per_atom": 30, "magnetic_order": "none"}, "notes_on_the_results": {"notes": ["Without the coupling, neither edge is a threefold level that lies clear of the other bands, so no split-off energy is given.", "The remaining notes are on the crystal's structure and ground state.", "Another structure of this formula, one from the Materials Project in space group P-1, lies 25 meV per atom below the crystal."]}, "run_times": {"this_property": ["r²SCAN+SOC single point with band energies (12 atoms, 72 k-points, with a search for the band edges over many further k-points): 5 s on 16 vCPUs (AMD EPYC)."]}}